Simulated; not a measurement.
{"formula": "C14H14MnN2O5S2", "space_group": "C2/c", "property": "magnetic ordering temperature, exchange couplings and magnons", "method": {"name": "r²SCAN+rVV10 fit to collinear orders' energies, with a classical Monte Carlo", "program": "The DFT code and UppASD 6.0.2", "known_error": "On insulators in our tests, it came within a quarter of the measured ordering temperature for 8 of 17, and was mostly too high."}, "notes": ["These values belong to the calculated collinear order, which may well not be the real one, and another order would have others.", "The couplings are from the energies of collinear orders, with the relaxed crystal held. 10 runs were made, in cells of up to 152 atoms. The k-meshes have 8 to 15 points.", "The model leaves out anisotropy, which can hold a collinear order against a small gain.", "The Curie–Weiss temperature is much rougher than an ordering temperature, and can have the wrong sign where couplings compete.", "A coupling's neighbours are the number of such pairs that an atom of its first site has, on average.", "With the same couplings, quantum spins S would have mean-field and Curie–Weiss temperatures (S + 1)/S times as large as these classical ones.", "For Cr, Mn, Fe and Ni, r²SCAN's couplings are about 1.2 to 2.2 times too strong (judging by Alaei et al., arXiv:2504.15764). Classical spins order too low, which partly hides that in the temperature.", "The remaining notes are on the crystal's structure and ground state.", "Without a U, the gap in r²SCAN+rVV10 of a compound with moments on an open d shell can be several times too narrow.", "r²SCAN+rVV10 can choose the wrong magnetic order, or give one to a crystal that really has none."], "caution": "Some of these results are doubtful; see the notes after them.", "values": {"curie_temperature_K": null, "mean_field_temperature_K": null, "curie_weiss_temperature_K": 0.18, "model_keeps_the_order": false, "magnon_bandwidth_meV": null, "mean_spins_with_what_they_induce_μB": {"Mn": 5.0}, "chief_couplings": [{"pair": "Mn–Mn", "distance_Å": 6.31, "neighbours": 2, "J_meV": 0.03}, {"pair": "Mn–Mn", "distance_Å": 8.45, "neighbours": 4, "J_meV": 0.0}]}, "structure": {"cell": {"a": 15.68, "b": 6.307, "c": 15.436, "beta": 93.2}, "sites": [["N", "8f", 0.1342, 0.0135, 0.3078], ["H", "8f", 0.0159, 0.4724, 0.2039], ["H", "8f", 0.0323, 0.2094, 0.4733], ["H", "8f", 0.1365, 0.1146, 0.4982], ["H", "8f", 0.1277, 0.305, 0.837], ["H", "8f", 0.1547, 0.3298, 0.2838], ["H", "8f", 0.2086, 0.1482, 0.6321], ["H", "8f", 0.2341, 0.1844, 0.077], ["Mn", "4e", 0, 0.0274, 0.25], ["C", "8f", 0.0557, 0.1322, 0.6066], ["C", "8f", 0.0862, 0.2162, 0.5216], ["C", "8f", 0.1666, 0.8365, 0.3452], ["C", "8f", 0.1813, 0.1902, 0.3162], ["C", "8f", 0.2098, 0.4808, 0.5935], ["C", "8f", 0.2433, 0.1686, 0.8936], ["C", "8f", 0.2417, 0.2986, 0.6358], ["O", "4e", 0, 0.3764, 0.25], ["O", "8f", 0.0277, 0.257, 0.662], ["O", "8f", 0.0582, 0.0654, 0.1181], ["S", "8f", 0.1184, 0.4888, 0.5244]], "relaxed_in": "r²SCAN+rVV10", "starting_structure": "a measured one from the Crystallography Open Database"}, "ground_state": {"method": "r²SCAN+rVV10", "program": "dft", "energy_above_hull_meV_per_atom": 196, "magnetic_order": "ferromagnetic", "kind_of_order_is_decided_in_this_method": false}, "notes_on_the_results": {"notes": ["They are fitted to E = −Σ J e·e over pairs of unit vectors, so a positive J favours parallel spins. There are 3 couplings, out to 8.5 Å, which take in those of longer bonds. Of the couplings, 1 is too small to tell from none, and taken as none. The fit misses the energies by 0.00 meV per spin, where those energies span 0.08 meV per spin.", "All of one atom's couplings add up to: Mn +0.05 meV.", "Cooled in UppASD, the model ends in a spiral or canted state, 0.02 meV per spin below this order. That gain is 40.7% of the cooled state's energy. In that state the Mn–Mn pairs at 8.45 Å that are parallel in this order have a mean cosine of −1.00.", "In a classical Monte Carlo (UppASD) the cooled state orders at 0.12 K, against 0.31 K in mean field. Since that state isn't the collinear order that was calculated, neither of its temperatures is given as a value. In one direction its order has next to no stiffness, since its layers or chains are hardly coupled or since couplings cancel, and a lone layer or chain of such spins never quite orders. So the Monte Carlo's figure is only an estimate: the temperature at which the order spreads across the finite sample that was simulated, or across one of its layers. Whether and where the real crystal orders would depend on its anisotropy and on quantum fluctuations, which are left out.", "The remaining notes are on the crystal's structure and ground state.", "The magnetic order is undecided, since the lowest states are too close to rank with confidence.", "The gap depends on the order: in r²SCAN+rVV10 and on the same k-points, another state, with opposed spins and no net moment, has a gap that is 0.06 eV wider."]}, "run_times": {"this_property": ["r²SCAN+rVV10 single point, 10 runs (spin-polarised): from 12 s (76 atoms, 15 k-points) to 42 s (152 atoms, 8 k-points) on 16 vCPUs (AMD EPYC), summing to 4.8 min.", "UppASD, classical Heisenberg Monte Carlo temperature scan with the model's ground state (2 spins and 6 couplings per cell, supercells of some thousands of spins): 79 s on 16 vCPUs (AMD EPYC).", "Together these used 99 vCPU-minutes."]}}